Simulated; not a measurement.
{"formula": "Mg3Mo2O8(SeO3)", "space_group": "P-1", "property": "refractive index and optical absorption", "method": {"name": "r²SCAN by independent particles, moved to HSE06's gap, without excitons, local fields, phonons or spin–orbit coupling", "program": "dft", "known_error": "In our tests on 54 crystals with direct gaps over 1.2 eV, it missed the refractive index measured below the gap by 3% on average, while Abbe numbers were about a quarter too high, and absorption near the edge was often only half the measured."}, "notes": ["The onsets share the error of HSE06's gap. In our tests on 35 oxides of early transition metals to which it gave over 4 eV, HSE06's gap was always wider than the measured one, mostly an edge of absorption, by 1.0 eV on average.", "Coordinates of k are in the reciprocal axes of the conventional cell.", "The remaining notes are on the crystal's structure and ground state.", "In a wide-gap oxide of Ti, V, Nb, Ta, Mo or W, the gap in r²SCAN is typically 0 to 15% below the measured edge of absorption, by our tests."], "values": {"refractive_index_at_long_wavelengths": 2.02, "electronic_permittivity": 4.09, "refractive_index_at_589_nm": 2.08, "refractive_index_at_589_nm_by_polarisation": {"at 37° from c": 2.04, "at 35° from b": 2.09, "at 35° from a": 2.11}, "birefringence_at_long_wavelengths": 0.062, "birefringence_at_589_nm": 0.065, "abbe_number": 25, "onset_of_direct_absorption_at_1_per_μm_eV": 4.19, "onset_above_band_gap_eV": 0.15, "onset_of_direct_absorption_at_10_per_μm_eV": 4.94, "direct_absorption_at_589_nm_per_μm": 0, "efficiency_of_an_ideal_solar_cell_0.5_μm_thick_by_direct_absorption_percent": 0.0}, "structure": {"cell": {"a": 6.533, "b": 6.549, "c": 10.007, "alpha": 74.41, "beta": 87.04, "gamma": 85.1}, "sites": [["Mg", "2i", 0.0323, 0.2985, 0.1258], ["Mg", "2i", 0.2326, 0.689, 0.6095], ["Mg", "2i", 0.3397, 0.3184, 0.8709], ["Mo", "2i", 0.1081, 0.7058, 0.2354], ["Mo", "2i", 0.2122, 0.2844, 0.4999], ["Se", "2i", 0.4716, 0.8538, 0.8151], ["O", "2i", 0.0152, 0.3669, 0.9088], ["O", "2i", 0.0637, 0.9787, 0.1934], ["O", "2i", 0.0832, 0.3404, 0.3273], ["O", "2i", 0.124, 0.6501, 0.4346], ["O", "2i", 0.2027, 0.0114, 0.557], ["O", "2i", 0.218, 0.354, 0.6723], ["O", "2i", 0.2895, 0.668, 0.8136], ["O", "2i", 0.3399, 0.9962, 0.9086], ["O", "2i", 0.3507, 0.3008, 0.0747], ["O", "2i", 0.3662, 0.6648, 0.1979], ["O", "2i", 0.4654, 0.32, 0.4456]], "relaxed_in": "r²SCAN", "starting_structure": "a guess, made by putting other elements into another crystal's structure, and relaxing or resizing it with learned potentials"}, "ground_state": {"method": "r²SCAN", "program": "dft", "energy_above_hull_meV_per_atom": 5, "magnetic_order": "none"}, "notes_on_the_results": {"notes": ["Every transition is moved up by 0.95 eV, which makes the least direct gap 4.08 eV, as in HSE06. The band gap in HSE06 is 4.04 eV, and without phonons nothing is absorbed between the two.", "The transition across r²SCAN's least direct gap, at the zone-boundary point k = (0, 0.5, 0), is forbidden or nearly so: its Kane energy 2|p|²/m is under 0.01 eV. The first transition at that point whose mean Kane energy is 1 eV or more lies 1.47 eV higher.", "Some polarisation reaches 1 per μm at 4.14 eV, and at 4.34 eV all of them do, a spread of 0.20 eV. The first polarisation lies at 45° from c and the last at 35° from a, 87° apart.", "Up to 11 eV, the mean ε₂, smoothed by 0.1 eV, has peaks of 5.7 at 5.7 eV, 3.7 at 6.9 eV, 4.0 at 7.5 eV and 4.7 at 9.1 eV."]}, "run_times": {"this_property": ["HSE06 single point with band energies (34 atoms, 18 k-points, bands at 9 k-points): 47 s on 16 vCPUs (AMD EPYC).", "r²SCAN single point with independent-particle optics (34 atoms, 48 k-points, 24-point k-mesh for the optics, 253 bands, k·p interpolation between the k-points): 51 s on 16 vCPUs (AMD EPYC).", "r²SCAN single point with independent-particle optics (34 atoms, 48 k-points, 1 k-point for the optics, 71 empty bands): 27 s on 16 vCPUs (AMD EPYC).", "Together these used 33 vCPU-minutes."]}}